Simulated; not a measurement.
{"formula": "K3NaHf2O6", "space_group": "C2/m", "property": "refractive index and optical absorption", "method": {"name": "r²SCAN by independent particles, moved to HSE06's gap, without excitons, local fields, phonons or spin–orbit coupling", "program": "dft", "known_error": "In our tests on 54 crystals with direct gaps over 1.2 eV, it missed the refractive index measured below the gap by 3% on average, while Abbe numbers were about a quarter too high, and absorption near the edge was often only half the measured."}, "notes": ["The onsets share the error of HSE06's gap. In our tests on 19 crystals other than halides to which it gave over 6 eV, HSE06 missed the measured gap, mostly an edge of absorption, by 0.65 eV on average, and was usually too narrow.", "Coordinates of k are in the reciprocal axes of the conventional cell.", "The remaining notes are on the crystal's structure and ground state.", "The gap in r²SCAN is typically 20 to 30% too narrow, by our tests."], "structure": {"cell": {"a": 5.687, "b": 9.85, "c": 6.431, "beta": 107.1}, "sites": [["K", "2a", 0, 0, 0], ["K", "4g", 0, 0.3439, 0], ["Na", "2d", 0, 0.5, 0.5], ["Hf", "4h", 0, 0.1671, 0.5], ["O", "4i", 0.1871, 0, 0.6826], ["O", "8j", 0.2493, 0.1884, 0.3136]], "relaxed_in": "r²SCAN", "starting_structure": "a guess, made by putting other elements into another crystal's structure, and relaxing or resizing it with learned potentials"}, "values": {"refractive_index_at_long_wavelengths": 1.81, "electronic_permittivity": 3.27, "refractive_index_at_589_nm": 1.84, "refractive_index_at_589_nm_by_polarisation": {"perpendicular to the ab plane": 1.81, "along b": 1.85, "along a": 1.85}, "birefringence_at_long_wavelengths": 0.038, "birefringence_at_589_nm": 0.041, "abbe_number": 46, "onset_of_direct_absorption_at_1_per_μm_eV": 6.25, "onset_above_band_gap_eV": 0.12, "onset_of_direct_absorption_at_10_per_μm_eV": 6.55, "direct_absorption_at_589_nm_per_μm": 0, "efficiency_of_an_ideal_solar_cell_0.5_μm_thick_by_direct_absorption_percent": 0.0}, "ground_state": {"method": "r²SCAN", "program": "dft", "energy_above_hull_meV_per_atom": 0, "magnetic_order": "none"}, "notes_on_the_results": {"notes": ["Every transition is moved up by 1.01 eV, which makes the least direct gap 6.14 eV, as in HSE06. That is also its band gap, to within 0.02 eV.", "The transition across r²SCAN's least direct gap, at the zone-boundary point k = (0, 1, 0), is forbidden or nearly so: its Kane energy 2|p|²/m is under 0.01 eV. The first transition at that point whose mean Kane energy is 1 eV or more lies 0.37 eV higher.", "The polarisations' onsets lie close together: their spread, from where one reaches 1 per μm to where all do, is 0.03 eV.", "Up to 13 eV, the mean ε₂, smoothed by 0.1 eV, has peaks of 4.4 at 7.3 eV, 3.9 at 8.2 eV, 3.8 at 10.4 eV and 4.2 at 12.5 eV."]}, "run_times": {"this_property": ["HSE06 single point with band energies (12 atoms, 30 k-points, bands at 5 k-points): 14 s on 16 vCPUs (Intel Xeon).", "r²SCAN single point with independent-particle optics (12 atoms, 100 k-points, 110 bands, k·p interpolation between the k-points): 1.8 min on 4 vCPUs (Intel Xeon).", "r²SCAN single point with independent-particle optics (12 atoms, 100 k-points, 1 k-point for the optics, 34 empty bands): 32 s on 4 vCPUs (Intel Xeon).", "Together these used 13 vCPU-minutes."]}}